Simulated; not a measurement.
{"formula": "PbHgF6", "space_group": "R-3", "property": "band gap", "method": {"name": "HSE06, without phonons or spin–orbit coupling, but for the values that name the coupling", "program": "dft", "known_error": "In our tests on 150 semiconductors to which it gave 1 to 4 eV, HSE06 missed the measured gap by 0.3 eV on average, and was up to about 1 eV too narrow in ionic ones."}, "notes": ["The change that spin–orbit coupling makes to the gap is from HSE06 made self-consistent with it.", "In our tests on 16 gaps under 4 eV, HSE06 with the coupling was 0.2 eV narrower than measured on average, and it can be 1 eV narrower in an ionic crystal.", "Coordinates of k are in the reciprocal axes of the conventional cell."], "values": {"band_gap_eV": 3.08, "gap_type": "direct", "valence_top_at": "Γ", "conduction_bottom_at": "Γ", "least_direct_gap_eV": 3.08, "band_gap_with_spin_orbit_eV": 2.97, "least_direct_gap_with_spin_orbit_eV": 2.97}, "structure": {"cell": {"a": 5.298, "c": 15.793}, "sites": [["Pb", "3a", 0, 0, 0], ["Hg", "3b", 0, 0, 0.5], ["F", "18f", 0.0002, 0.3171, 0.9223]], "relaxed_in": "r²SCAN", "starting_structure": "a calculated one from the Materials Project"}, "ground_state": {"method": "r²SCAN", "program": "dft", "energy_above_hull_meV_per_atom": 0, "band_gap_eV": 1.9, "band_gap_with_spin_orbit_eV": 1.78, "magnetic_order": "none"}, "notes_on_the_results": {"notes": ["The valence bands are as high at the zone-boundary point k = (0, 0.5, 1), to within 0.01 eV."]}, "run_times": {"this_property": ["HSE06 single point with band energies (8 atoms, 81 k-points, bands at 3 k-points): 12 s on 16 vCPUs (Intel Xeon).", "HSE06 single point (8 atoms, 32 k-points): 5 s on 16 vCPUs (AMD EPYC).", "HSE06+SOC single point (8 atoms, 32 k-points): 16 s on 16 vCPUs (AMD EPYC).", "Together these used 8.8 vCPU-minutes."]}}